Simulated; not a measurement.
{"formula": "NaCuSe", "space_group": "P4/nmm", "property": "electronic permittivity and Born charges", "method": {"name": "HSE06 perturbation theory, with the ions held, on the structure from r²SCAN", "program": "dft", "known_error": "In our tests of HSE06 on 19 crystals without moments, the electronic permittivity was typically 2% from the measured one, and at worst 35% too low."}, "notes": ["The indices and the reflectance, at normal incidence, hold well below the gap and above the vibrations, and the polarisability is by Clausius and Mossotti's relation. A single permittivity is a mean over directions, and the single index and the reflectance follow from the mean electronic permittivity. The principal indices are listed lowest first, and the birefringence is their spread.", "Tensors have x along a and y in the plane of a and b, and a Born tensor is that of the atom at its site's listed position, with a row for each direction of the field.", "The structure's stability wasn't tested in HSE06.", "The remaining notes are on the crystal's structure and ground state.", "A real form can lie above another if it is made at high pressure or temperature. DFT can also misrank two forms, as r²SCAN puts rutile above anatase, and hcp Co above bcc.", "r²SCAN puts Cu's and Ag's filled d levels too high, so such a compound's gap is typically 0.6 to 1.1 eV too narrow, and can close."], "caution": "Some of these results are doubtful; see the notes after them.", "values": {"electronic_permittivity": 6.15, "refractive_index": 2.48, "principal_refractive_indices": [2.361, 2.538, 2.538], "birefringence": 0.177, "reflectance_below_the_gap": 0.181, "electronic_polarisability_Å3_per_formula_unit": 8.46, "electronic_permittivity_tensor": [[6.44, 0, 0], [0, 6.44, 0], [0, 0, 5.57]], "born_charges_e": [{"site": "Na", "mean": 1.19, "tensor": [[1.12, 0, 0], [0, 1.12, 0], [0, 0, 1.32]]}, {"site": "Cu", "mean": 1.0, "tensor": [[1.15, 0, 0], [0, 1.15, 0], [0, 0, 0.71]]}, {"site": "Se", "mean": -2.19, "tensor": [[-2.27, 0, 0], [0, -2.27, 0], [0, 0, -2.03]]}]}, "structure": {"origin_choice": 2, "cell": {"a": 4.053, "c": 6.826}, "sites": [["Na", "2c", 0.25, 0.25, 0.338], ["Cu", "2a", 0.75, 0.25, 0], ["Se", "2c", 0.25, 0.25, 0.7772]], "relaxed_in": "r²SCAN", "starting_structure": "a measured one from the Crystallography Open Database"}, "ground_state": {"method": "r²SCAN", "program": "dft", "energy_above_hull_meV_per_atom": 41, "magnetic_order": "none"}, "notes_on_the_results": {"notes": ["Where the gap without exact exchange is narrow or closed, as it is here, HSE06's electronic permittivity can be far off.", "The remaining notes are on the crystal's structure and ground state.", "Another structure of this formula, one built by analogy with a form of KCuSe, in space group P6_3/mmc, lies 16 meV per atom below the crystal."]}, "run_times": {"this_property": ["HSE06 single point (6 atoms, 64 k-points): 11 s on 16 vCPUs (AMD EPYC).", "HSE06 DFPT permittivity and Born charges with their ground state (6 atoms, 64 k-points, 768-point non-uniform k-mesh for the field's response in a reduced basis, 3×3×3 k-mesh for the exact exchange in that response): 9.8 min on 32 vCPUs (AMD EPYC).", "Together these used 5.3 vCPU-hours."]}}